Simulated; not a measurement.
{"formula": "KH2PO4", "space_group": "I-42d", "property": "electric field gradients and quadrupole couplings", "method": {"name": "r²SCAN", "program": "dft", "known_error": "In our tests on 74 crystals, 83 quadrupole couplings of various elements lay typically 10% from the measured ones, and within 25% four times in five, though small ones can be far off."}, "notes": ["The gradients are for atoms at rest. Vzz is the tensor's principal value of largest size. A coupling is the size of eQVzz/h, for the isotope's tabulated quadrupole moment Q (Stone, IAEA, INDC(NDS)-0833, 2021).", "Our tests had no ²H. Where water or a CH₃, NH₃ or NH₄ group turns, a measured coupling is an average, and can be far smaller.", "The remaining notes are on the crystal's structure and ground state.", "A measured crystal that otherwise matches it is reported with a distortion to a lower symmetry, which the calculated one lacks.", "A real form can lie above another if it is made at high pressure or temperature. DFT can also misrank two forms, as r²SCAN puts rutile above anatase, and hcp Co above bcc.", "The gap in r²SCAN is typically 20 to 30% too narrow, by our tests."], "structure": {"cell": {"a": 7.399, "c": 6.93}, "sites": [["K", "4a", 0, 0, 0], ["H", "8d", 0.3543, 0.25, 0.125], ["P", "4b", 0, 0, 0.5], ["O", "16e", 0.0879, 0.6475, 0.8768]], "relaxed_in": "r²SCAN", "starting_structure": "a calculated one from the Materials Project"}, "values": {"sites": {"K": {"Vzz_1e21_V_per_m2": -1.09, "asymmetry": 0.0, "Vzz_axis": "along c", "isotope": "39K", "quadrupole_coupling_size_MHz": 1.59, "highest_NQR_line_MHz": 0.793}, "H": {"Vzz_1e21_V_per_m2": 0.48, "asymmetry": 0.15, "isotope": "2H", "quadrupole_coupling_size_MHz": 0.033, "highest_NQR_line_MHz": 0.026}, "P": {"Vzz_1e21_V_per_m2": 0.54, "asymmetry": 0.0}, "O": {"Vzz_1e21_V_per_m2": 9.1, "asymmetry": 0.57, "isotope": "17O", "quadrupole_coupling_size_MHz": 5.63, "highest_NQR_line_MHz": 1.6}}}, "ground_state": {"method": "r²SCAN", "program": "dft", "energy_above_hull_meV_per_atom": 10, "magnetic_order": "none"}, "notes_on_the_results": {"notes": ["The remaining notes are on the crystal's structure and ground state.", "The crystal lies 10 meV per atom above another structure of this formula, a measured one (COD 1008175) in space group Fdd2."]}, "run_times": {"this_property": ["r²SCAN single point with electric field gradients (16 atoms, 192 k-points): 9 s on 4 vCPUs (AMD EPYC)."]}}